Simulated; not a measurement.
{"formula": "Ag7Zn2Sn2", "space_group": "Cm", "property": "Bader charges", "method": {"name": "r²SCAN, with Bader's analysis of the density", "program": "our DFT code", "known_error": "In our tests on over 100 crystals, our DFT code's and VASP's mean charges of an element differed by 0.01 e in the median, and by about 0.3 e at most, in perchlorates, where our DFT code's match a calculation with all the electrons."}, "notes": ["Sites are numbered by element in the order of the structure's list, and are given only where an element's atoms differ by 0.05 e or more.", "A Bader charge is not an oxidation state: in a salt it's usually smaller, and in an alloy it also counts how the atoms share the space.", "Our own script averages the atoms' charges, and gives any maximum of the density on a bond between two like atoms of a non-metal or metalloid to those atoms.", "Electrons between the atoms, as in an electride, count as an atom's unless the density has a maximum there.", "The values leave out spin–orbit coupling.", "The remaining notes are on the crystal's structure and ground state.", "r²SCAN puts grey tin, the reference for Sn, about 0.1 eV per atom too far below white tin, the metal (against the real difference in Mehl et al., arXiv:2010.07168). So a metal's formation energy can be about 0.1 eV too high for each Sn atom, as our fit to measured intermetallics also finds, with a wide scatter. That changes its energy above the hull only where elemental Sn is a competing phase."], "values": {"mean_charges_e": {"Ag": -0.12, "Zn": 0.25, "Sn": 0.18}, "charges_of_unlike_sites_e": {"Zn1": 0.31, "Zn2": 0.2}, "mean_basin_volumes_Å3": {"Ag": 18.5, "Zn": 14.3, "Sn": 21.7}}, "structure": {"cell": {"a": 8.241, "b": 11.096, "c": 4.856, "beta": 114.74}, "sites": [["Ag", "2a", 0, 0, 0], ["Ag", "4b", 0.0064, 0.1358, 0.5137], ["Ag", "4b", 0.1256, 0.3711, 0.2654], ["Ag", "4b", 0.3162, 0.1285, 0.3885], ["Zn", "2a", 0.3116, 0, 0.8821], ["Zn", "2a", 0.612, 0, 0.7697], ["Sn", "4b", 0.3111, 0.2778, 0.8884]], "relaxed_in": "r²SCAN", "starting_structure": "a calculated one from the Alexandria database"}, "ground_state": {"method": "r²SCAN", "program": "our DFT code", "energy_above_hull_meV_per_atom": 83, "magnetic_order": "none"}, "run_times": {"this_property": ["Our DFT code, r²SCAN single point with Bader charges (11 atoms, 490 k-points): 20 s on 16 vCPUs (AMD EPYC)."]}}